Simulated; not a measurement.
{"formula": "CsLa2CuTeSe3", "space_group": "Cmcm", "property": "electric field gradients and quadrupole couplings", "method": {"name": "r²SCAN+rVV10", "program": "dft", "known_error": "In our tests on 74 crystals, 83 quadrupole couplings of various elements lay typically 10% from the measured ones, and within 25% four times in five, though small ones can be far off."}, "notes": ["The gradients are for atoms at rest. Vzz is the tensor's principal value of largest size. A coupling is the size of eQVzz/h, for the isotope's tabulated quadrupole moment Q (Stone, IAEA, INDC(NDS)-0833, 2021). A site's number counts its element's sites in the structure's order.", "Spin–orbit coupling is left out, which can move the gradients at and beside Te. In our tests it moved some heavy elements' by next to nothing, and Bi's in Bi₂Se₃ by over half.", "The remaining notes are on the crystal's structure and ground state.", "r²SCAN+rVV10 puts Cu's and Ag's filled d levels too high, so such a compound's gap is typically 0.6 to 1.1 eV too narrow, and can close."], "structure": {"cell": {"a": 4.4, "b": 15.438, "c": 14.856}, "sites": [["Cs", "4c", 0, 0.0992, 0.25], ["La", "8f", 0, 0.3569, 0.0639], ["Cu", "4c", 0, 0.8308, 0.25], ["Te", "4a", 0, 0, 0], ["Se", "4c", 0, 0.4147, 0.25], ["Se", "8f", 0, 0.2622, 0.6147]], "relaxed_in": "r²SCAN+rVV10", "starting_structure": "a calculated one from the Open Quantum Materials Database"}, "values": {"sites": {"Cs": {"Vzz_1e21_V_per_m2": 3.65, "asymmetry": 0.57, "isotope": "133Cs", "quadrupole_coupling_size_MHz": 0.302, "highest_NQR_line_MHz": 0.063}, "La": {"Vzz_1e21_V_per_m2": 2.36, "asymmetry": 0.74, "isotope": "139La", "quadrupole_coupling_size_MHz": 11.7, "highest_NQR_line_MHz": 2.37}, "Cu": {"Vzz_1e21_V_per_m2": -1.69, "asymmetry": 0.32, "Vzz_axis": "along a", "isotope": "63Cu", "quadrupole_coupling_size_MHz": 9.0, "highest_NQR_line_MHz": 4.58}, "Te": {"Vzz_1e21_V_per_m2": -2.79, "asymmetry": 0.36}, "Se1": {"Vzz_1e21_V_per_m2": 14.5, "asymmetry": 0.59}, "Se2": {"Vzz_1e21_V_per_m2": 7.54, "asymmetry": 0.4}}}, "ground_state": {"method": "r²SCAN+rVV10", "program": "dft", "energy_above_hull_meV_per_atom": 8, "magnetic_order": "none"}, "notes_on_the_results": {"notes": ["By Löwdin's projections, Cu's d orbitals hold 9.80 electrons, and dxy + dx²−y² − (dxz + dyz)/2 − dz² is −0.02, with z along the axis of Vzz. These counts move charge from anions to cations, so they compare only between sites with like neighbours, and to about 0.03 electron. A positive imbalance makes Vzz more positive, but uneven p orbitals, which aren't counted, often outweigh it."]}, "run_times": {"this_property": ["r²SCAN+rVV10 single point with electric field gradients (16 atoms, 80 k-points): 28 s on 16 vCPUs (Intel Xeon).", "r²SCAN+rVV10 single point (16 atoms, 80 k-points): 40 s on 16 vCPUs (Intel Xeon).", "Together these used 18 vCPU-minutes."]}}